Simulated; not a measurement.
{"formula": "Rb3Lu(PO4)2", "space_group": "P-3m1", "property": "electric field gradients and quadrupole couplings", "method": {"name": "r²SCAN", "program": "dft", "known_error": "In our tests on 74 crystals, 83 quadrupole couplings of various elements lay typically 10% from the measured ones, and within 25% four times in five, though small ones can be far off."}, "notes": ["The gradients are for atoms at rest. Vzz is the tensor's principal value of largest size. A coupling is the size of eQVzz/h, for the isotope's tabulated quadrupole moment Q (Stone, IAEA, INDC(NDS)-0833, 2021). A site's number counts its element's sites in the structure's order.", "Spin–orbit coupling is left out, which can move the gradients at and beside Lu. In our tests it moved some heavy elements' by next to nothing, and Bi's in Bi₂Se₃ by over half.", "The remaining notes are on the crystal's structure and ground state.", "The gap in r²SCAN is typically 20 to 30% too narrow, by our tests."], "structure": {"cell": {"a": 5.644, "c": 8.08}, "sites": [["Rb", "1a", 0, 0, 0], ["Rb", "2d", "1/3", "2/3", 0.2467], ["Lu", "1b", 0, 0, 0.5], ["P", "2d", "1/3", "2/3", 0.7221], ["O", "2d", "1/3", "2/3", 0.9097], ["O", "6i", 0.1841, 0.8159, 0.6563]], "relaxed_in": "r²SCAN", "starting_structure": "a calculated one from the Materials Project"}, "values": {"sites": {"Rb1": {"Vzz_1e21_V_per_m2": 0.21, "asymmetry": 0.0, "Vzz_axis": "along c", "isotope": "87Rb", "quadrupole_coupling_size_MHz": 0.688, "highest_NQR_line_MHz": 0.344}, "Rb2": {"Vzz_1e21_V_per_m2": 0.174, "asymmetry": 0.0, "Vzz_axis": "along c (towards a neighbouring O)", "isotope": "87Rb", "quadrupole_coupling_size_MHz": 0.563, "highest_NQR_line_MHz": 0.282}, "Lu": {"Vzz_1e21_V_per_m2": 6.65, "asymmetry": 0.0, "isotope": "175Lu", "quadrupole_coupling_size_MHz": 561, "highest_NQR_line_MHz": 120}, "P": {"Vzz_1e21_V_per_m2": -2.43, "asymmetry": 0.0}, "O1": {"Vzz_1e21_V_per_m2": 7.41, "asymmetry": 0.0, "isotope": "17O", "quadrupole_coupling_size_MHz": 4.59, "highest_NQR_line_MHz": 1.38}, "O2": {"Vzz_1e21_V_per_m2": 9.02, "asymmetry": 0.0, "isotope": "17O", "quadrupole_coupling_size_MHz": 5.59, "highest_NQR_line_MHz": 1.68}}}, "ground_state": {"method": "r²SCAN", "program": "dft", "energy_above_hull_meV_per_atom": 0, "magnetic_order": "none"}, "run_times": {"this_property": ["r²SCAN single point with electric field gradients (14 atoms, 240 k-points): 9 s on 4 vCPUs (AMD EPYC)."]}}